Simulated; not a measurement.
{"formula": "BeAl2SiN4", "space_group": "I-42m", "property": "refractive index and optical absorption", "method": {"name": "r²SCAN by independent particles, moved to HSE06's gap, without excitons, local fields, phonons or spin–orbit coupling", "program": "dft", "known_error": "In our tests on 54 crystals with direct gaps over 1.2 eV, it missed the refractive index measured below the gap by 3% on average, while Abbe numbers were about a quarter too high, and absorption near the edge was often only half the measured."}, "notes": ["The remaining notes are on the crystal's structure and ground state.", "The gap in r²SCAN is typically 20 to 30% too narrow, by our tests."], "structure": {"cell": {"a": 4.22, "c": 8.446}, "sites": [["Be", "2a", 0, 0, 0], ["Al", "4d", 0, 0.5, 0.25], ["Si", "2b", 0, 0, 0.5], ["N", "8i", 0.2435, 0.2435, 0.3831]], "relaxed_in": "r²SCAN", "starting_structure": "a calculated one from the Alexandria database"}, "values": {"refractive_index_at_long_wavelengths": 2.02, "electronic_permittivity": 4.08, "refractive_index_at_589_nm": 2.05, "birefringence_at_long_wavelengths": 0.002, "birefringence_at_589_nm": 0.003, "abbe_number": 48, "onset_of_direct_absorption_at_1_per_μm_eV": 6.04, "onset_above_band_gap_eV": 1.35, "onset_of_direct_absorption_at_10_per_μm_eV": 6.62, "direct_absorption_at_589_nm_per_μm": 0, "efficiency_of_an_ideal_solar_cell_0.5_μm_thick_by_direct_absorption_percent": 0.0}, "ground_state": {"method": "r²SCAN", "program": "dft", "energy_above_hull_meV_per_atom": 50, "magnetic_order": "none"}, "notes_on_the_results": {"notes": ["Every transition is moved up by 0.65 eV, which makes the least direct gap 4.69 eV, as in HSE06. That is also its band gap.", "The transition across r²SCAN's least direct gap, at Γ, is forbidden or nearly so: its Kane energy 2|p|²/m is under 0.01 eV. The first transition at that point whose mean Kane energy is 1 eV or more lies 1.68 eV higher.", "Direct absorption that is under 1 per μm, but can still matter in a thick piece, begins at the least direct gap of 4.69 eV.", "Some polarisation reaches 1 per μm at 5.97 eV, and at 6.10 eV all of them do, a spread of 0.13 eV. By axis, it is first reached at 5.97 eV across c and 6.10 eV along c.", "Up to 12 eV, the mean ε₂, smoothed, has a peak of 8.1 at 9.5 eV.", "The onsets share the error of HSE06's gap. In our tests on crystals other than halides to which it gave 4 to 6 eV, HSE06 missed 14 measured band gaps by 0.4 eV on average, nearly always too narrow, and 28 edges of absorption by as much, either way."]}, "run_times": {"this_property": ["HSE06 single point with band energies (8 atoms, 75 k-points, bands at 1 k-point): 8 s on 16 vCPUs (Intel Xeon 6975P-C).", "r²SCAN single point with independent-particle optics, 2 runs (8 atoms, 200 k-points): 5 s (1 k-point for the optics, 13 empty bands) and 17 s (20 empty bands) on 4 vCPUs (AMD EPYC).", "Together these used 3.6 vCPU-minutes."]}}